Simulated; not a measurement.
{"series": "Wet etching by NH₃, with 3 further water molecules: Si–OSiH₃, with OSiH₃ or CH₃ on the centre", "what_changes": "the number of CH₃ groups on the centre", "about": "These values are gathered from the members' own records, and the series may have further members that aren't given here. A pair of members is compared in the methods that have both. The methods disagree on it if two put it in opposite orders, each by more than any stated margin, and it's otherwise too close to tell if one is within that margin. Signs are counted likewise. A percentage is null where the mean size is within the margin. Agreement between methods doesn't show that they're right.", "quantities": [{"quantity": "the free-energy barrier at 25 °C, in kJ/mol, as the largest rise from the separate reactants, their complex or an intermediate", "methods_and_checks": ["Each cluster is a free molecule, whose name gives the bond that breaks after a dash, or as atoms 1 and 2 of its SMILES, and one step's rate isn't a film's etch rate. The functionals' values are def2-TZVPD single points by PySCF 2.15.1, in SMD water unless another continuum is named, on B3LYP-D4's structures, which a learned potential proposed, and with B3LYP-D4's vibrations. Any CCSD(T) is Psi4 1.11's DLPNO, with MP2's correction to the basis limit and ωB97M-V's solvation. The separate reactants are the cluster alone, and the etchant with its waters, each at 1 mol/L but for water, which is pure. Every method's barrier is along the path whose top is the lowest found by ωB97M-V, though it may start from a minimum beside that path, and every method's highest free energy is on that same path, which needn't be the lowest by the other methods. These calculations missed their check against measurements. ωB97M-V's barriers are 13 kJ/mol (17%) off on average for molecules in water, and order 49 of 53 clearly different pairs rightly, but its differences are about as far off as the measured ones are large. Against films' etch rates it's 27 kJ/mol (30%) off for Si, Ge and their compounds, and 44 (54%) too low for metals' oxides. It orders only 24 of 35 clear pairs of films rightly, and wrongly makes nitride faster than silica in dilute HF, and Ge slower than Si in H₂O₂."], "members": [{"member": "Si(OSiH₃)₂(CH₃)–OSiH₃", "note": "Associative.", "ωB97M-V": 135.2, "PBE0-D3(BJ)": 131.8, "r²SCAN-D4": 129.1, "LC-ωPBE-D3(BJ)": 134.0, "ωB97M-V in C-PCM": 143.1}, {"member": "Si(CH₃)₃–OSiH₃", "note": "Associative.", "ωB97M-V": 112.0, "PBE0-D3(BJ)": 109.8, "r²SCAN-D4": 106.3, "LC-ωPBE-D3(BJ)": 111.4, "ωB97M-V in C-PCM": 124.2}], "agreement": {"margin": 4.0, "all methods": {"on_each_member's_sign": {"agree": 2, "disagree": 0}, "on_each_pair's_order": {"agree": 1, "disagree": 0}}, "PBE0-D3(BJ) against ωB97M-V": {"on_each_member's_sign": {"agree": 2, "disagree": 0}, "on_each_pair's_order": {"agree": 1, "disagree": 0}, "mean_difference": -2.8, "mean_absolute_difference_as_percent_of_the_mean_size": 2.3, "mean_absolute_difference_in_changes_between_members_as_percent_of_their_mean_size": 5.2}, "r²SCAN-D4 against ωB97M-V": {"on_each_member's_sign": {"agree": 2, "disagree": 0}, "on_each_pair's_order": {"agree": 1, "disagree": 0}, "mean_difference": -5.9, "mean_absolute_difference_as_percent_of_the_mean_size": 4.8, "mean_absolute_difference_in_changes_between_members_as_percent_of_their_mean_size": 1.7}, "LC-ωPBE-D3(BJ) against ωB97M-V": {"on_each_member's_sign": {"agree": 2, "disagree": 0}, "on_each_pair's_order": {"agree": 1, "disagree": 0}, "mean_difference": -0.9, "mean_absolute_difference_as_percent_of_the_mean_size": 0.7, "mean_absolute_difference_in_changes_between_members_as_percent_of_their_mean_size": 2.6}, "ωB97M-V in C-PCM against ωB97M-V": {"on_each_member's_sign": {"agree": 2, "disagree": 0}, "on_each_pair's_order": {"agree": 1, "disagree": 0}, "mean_difference": 10.1, "mean_absolute_difference_as_percent_of_the_mean_size": 8.1, "mean_absolute_difference_in_changes_between_members_as_percent_of_their_mean_size": 18.5}}}, {"quantity": "the path's highest free energy above the separate reactants at 25 °C, in kJ/mol", "methods_and_checks": ["Each cluster is a free molecule, whose name gives the bond that breaks after a dash, or as atoms 1 and 2 of its SMILES, and one step's rate isn't a film's etch rate. The functionals' values are def2-TZVPD single points by PySCF 2.15.1, in SMD water unless another continuum is named, on B3LYP-D4's structures, which a learned potential proposed, and with B3LYP-D4's vibrations. Any CCSD(T) is Psi4 1.11's DLPNO, with MP2's correction to the basis limit and ωB97M-V's solvation. The separate reactants are the cluster alone, and the etchant with its waters, each at 1 mol/L but for water, which is pure. Every method's barrier is along the path whose top is the lowest found by ωB97M-V, though it may start from a minimum beside that path, and every method's highest free energy is on that same path, which needn't be the lowest by the other methods. These calculations missed their check against measurements. ωB97M-V's barriers are 13 kJ/mol (17%) off on average for molecules in water, and order 49 of 53 clearly different pairs rightly, but its differences are about as far off as the measured ones are large. Against films' etch rates it's 27 kJ/mol (30%) off for Si, Ge and their compounds, and 44 (54%) too low for metals' oxides. It orders only 24 of 35 clear pairs of films rightly, and wrongly makes nitride faster than silica in dilute HF, and Ge slower than Si in H₂O₂."], "members": [{"member": "Si(OSiH₃)₂(CH₃)–OSiH₃", "ωB97M-V": 135.2, "PBE0-D3(BJ)": 131.8, "r²SCAN-D4": 129.1, "LC-ωPBE-D3(BJ)": 134.0, "ωB97M-V in C-PCM": 143.1}, {"member": "Si(CH₃)₃–OSiH₃", "ωB97M-V": 112.0, "PBE0-D3(BJ)": 109.8, "r²SCAN-D4": 106.3, "LC-ωPBE-D3(BJ)": 111.4, "ωB97M-V in C-PCM": 124.2}], "agreement": {"margin": 4.0, "all methods": {"on_each_member's_sign": {"agree": 2, "disagree": 0}, "on_each_pair's_order": {"agree": 1, "disagree": 0}}, "PBE0-D3(BJ) against ωB97M-V": {"on_each_member's_sign": {"agree": 2, "disagree": 0}, "on_each_pair's_order": {"agree": 1, "disagree": 0}, "mean_difference": -2.8, "mean_absolute_difference_as_percent_of_the_mean_size": 2.3, "mean_absolute_difference_in_changes_between_members_as_percent_of_their_mean_size": 5.2}, "r²SCAN-D4 against ωB97M-V": {"on_each_member's_sign": {"agree": 2, "disagree": 0}, "on_each_pair's_order": {"agree": 1, "disagree": 0}, "mean_difference": -5.9, "mean_absolute_difference_as_percent_of_the_mean_size": 4.8, "mean_absolute_difference_in_changes_between_members_as_percent_of_their_mean_size": 1.7}, "LC-ωPBE-D3(BJ) against ωB97M-V": {"on_each_member's_sign": {"agree": 2, "disagree": 0}, "on_each_pair's_order": {"agree": 1, "disagree": 0}, "mean_difference": -0.9, "mean_absolute_difference_as_percent_of_the_mean_size": 0.7, "mean_absolute_difference_in_changes_between_members_as_percent_of_their_mean_size": 2.6}, "ωB97M-V in C-PCM against ωB97M-V": {"on_each_member's_sign": {"agree": 2, "disagree": 0}, "on_each_pair's_order": {"agree": 1, "disagree": 0}, "mean_difference": 10.1, "mean_absolute_difference_as_percent_of_the_mean_size": 8.1, "mean_absolute_difference_in_changes_between_members_as_percent_of_their_mean_size": 18.5}}}, {"quantity": "the free energy of the whole reaction with the neutral reagent, between separate molecules with no explicit water at 25 °C, in kJ/mol", "methods_and_checks": ["Each cluster is a free molecule, whose name gives the bond that breaks after a dash, or as atoms 1 and 2 of its SMILES, and one step's rate isn't a film's etch rate. The functionals' values are def2-TZVPD single points by PySCF 2.15.1, in SMD water unless another continuum is named, on B3LYP-D4's structures, which a learned potential proposed, and with B3LYP-D4's vibrations. Any CCSD(T) is Psi4 1.11's DLPNO, with MP2's correction to the basis limit and ωB97M-V's solvation. The separate reactants are the cluster alone, and the etchant with its waters, each at 1 mol/L but for water, which is pure.", "Against eight measured equilibria, ωB97M-V's net reactions are 28 kJ/mol (109%) too favourable for the four in which HF replaces a borate's OH, and 6 (47%) off on average for the rest."], "members": [{"member": "Si(OSiH₃)₂(CH₃)–OSiH₃", "ωB97M-V": 54.8, "PBE0-D3(BJ)": 53.8, "r²SCAN-D4": 56.4, "LC-ωPBE-D3(BJ)": 55.3, "CCSD(T)": 56.8, "ωB97M-V in C-PCM": 60.9}, {"member": "Si(CH₃)₃–OSiH₃", "ωB97M-V": 59.7, "PBE0-D3(BJ)": 57.9, "r²SCAN-D4": 61.6, "LC-ωPBE-D3(BJ)": 59.7, "CCSD(T)": 60.6, "ωB97M-V in C-PCM": 63.9}], "agreement": {"margin": 4.0, "all methods": {"on_each_member's_sign": {"agree": 2, "disagree": 0}, "on_each_pair's_order": {"agree": 0, "disagree": 0, "too_close_to_tell": 1}}, "PBE0-D3(BJ) against ωB97M-V": {"on_each_member's_sign": {"agree": 2, "disagree": 0}, "on_each_pair's_order": {"agree": 1, "disagree": 0}, "mean_difference": -1.4, "mean_absolute_difference_as_percent_of_the_mean_size": 2.4, "mean_absolute_difference_in_changes_between_members_as_percent_of_their_mean_size": 16.3}, "r²SCAN-D4 against ωB97M-V": {"on_each_member's_sign": {"agree": 2, "disagree": 0}, "on_each_pair's_order": {"agree": 1, "disagree": 0}, "mean_difference": 1.75, "mean_absolute_difference_as_percent_of_the_mean_size": 3.1, "mean_absolute_difference_in_changes_between_members_as_percent_of_their_mean_size": 6.1}, "LC-ωPBE-D3(BJ) against ωB97M-V": {"on_each_member's_sign": {"agree": 2, "disagree": 0}, "on_each_pair's_order": {"agree": 1, "disagree": 0}, "mean_difference": 0.25, "mean_absolute_difference_as_percent_of_the_mean_size": 0.4, "mean_absolute_difference_in_changes_between_members_as_percent_of_their_mean_size": 10.2}, "CCSD(T) against ωB97M-V": {"on_each_member's_sign": {"agree": 2, "disagree": 0}, "on_each_pair's_order": {"agree": 0, "disagree": 0, "too_close_to_tell": 1}, "mean_difference": 1.45, "mean_absolute_difference_as_percent_of_the_mean_size": 2.5, "mean_absolute_difference_in_changes_between_members_as_percent_of_their_mean_size": 22.4}, "ωB97M-V in C-PCM against ωB97M-V": {"on_each_member's_sign": {"agree": 2, "disagree": 0}, "on_each_pair's_order": {"agree": 0, "disagree": 0, "too_close_to_tell": 1}, "mean_difference": 5.15, "mean_absolute_difference_as_percent_of_the_mean_size": 9.0, "mean_absolute_difference_in_changes_between_members_as_percent_of_their_mean_size": 38.8}}}]}